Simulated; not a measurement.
{"material": "amorphous C₅₅Si₃₃N₁₂ at 2.682 g/cm³", "nominal_atomic_percent": {"C": 55.0, "N": 12.0, "Si": 33.0}, "how_its_cells_were_made": "Learned potentials (NEPs) cooled 6 melts of about 100 atoms (starting temperature 3900 to 4200 K) at 8.5 to 36 K/ps, at the stated density. Of several coolings of each, the amorphous one of lowest energy was annealed by the learned potential PET-MAD. The amorphous ones were 6 from NEP89. VASP, in r²SCAN+rVV10 without spin, then relaxed each glass's atoms at 0 K. Springs hindered gas molecules from forming while it was hot. The density is an input. So fast a quench leaves far more dangling bonds than a real film has, and the composition may really crystallise or unmix.", "cell": "Number 3 of 6. One cell's values scatter about the glass's.", "atoms_in_the_cell": {"C": 55, "N": 12, "Si": 33}, "structure": {"method": "A learned potential's quench, last relaxed in r²SCAN+rVV10 by our DFT code.", "cubic_cell_side_angstrom": 10.282, "positions_angstrom": {"C": [[1.81, 5.74, 4.53], [7.55, 0.19, 1.49], [9.46, 3.41, 1.85], [6.26, 3.78, 5.15], [1.35, 6.75, 2.01], [7.46, 6.89, 1.79], [5.54, 4.53, 2.73], [5.57, 9.83, 3.86], [0.01, 2.32, 1.56], [8.31, 1.1, 0.49], [5.56, 4.5, 8.05], [4.1, 2.33, 5.26], [8.32, 3.63, 1.07], [4.87, 3.77, 1.65], [4.89, 7.95, 6.33], [8.96, 5.21, 3.83], [1.84, 7.71, 6.83], [4.9, 2.42, 1.98], [8.22, 6.0, 6.57], [5.96, 6.52, 9.26], [0.24, 5.85, 9.53], [4.34, 1.31, 1.26], [2.78, 6.77, 4.37], [1.31, 1.22, 6.74], [5.25, 6.52, 6.67], [4.99, 3.31, 5.84], [5.68, 1.82, 9.42], [4.67, 1.21, 10.19], [9.89, 1.27, 0.74], [4.52, 1.62, 4.17], [1.11, 6.54, 6.7], [4.01, 0.43, 7.57], [1.03, 5.57, 5.68], [8.3, 1.32, 4.2], [9.19, 8.56, 3.09], [2.99, 9.76, 4.44], [3.4, 3.26, 7.64], [8.42, 6.86, 7.6], [5.56, 2.25, 3.28], [0.35, 0.3, 0.05], [0.66, 3.43, 8.66], [6.65, 2.82, 9.75], [9.3, 3.2, 5.93], [4.71, 3.62, 7.21], [6.32, 4.14, 9.19], [2.43, 9.23, 2.99], [9.81, 4.18, 3.09], [1.84, 10.25, 0.05], [6.63, 5.33, 9.85], [1.13, 8.54, 7.91], [4.35, 0.17, 4.11], [0.37, 4.63, 9.11], [5.92, 3.62, 3.7], [7.75, 2.56, 0.29], [5.46, 5.93, 7.93]], "N": [[0.12, 9.71, 5.34], [6.63, 6.89, 4.26], [2.21, 3.91, 2.12], [8.46, 8.5, 9.97], [3.16, 5.81, 0.05], [4.56, 7.23, 1.79], [6.85, 1.34, 6.76], [7.65, 9.16, 5.59], [6.5, 9.2, 8.17], [9.05, 10.26, 7.8], [1.05, 1.87, 4.01], [3.88, 8.35, 9.24]], "Si": [[7.31, 7.79, 8.82], [9.05, 10.1, 9.53], [7.51, 10.05, 7.06], [10.24, 6.98, 8.05], [4.42, 7.02, 10.25], [5.43, 1.64, 7.67], [8.04, 8.67, 1.4], [5.86, 6.39, 2.61], [6.85, 0.82, 3.07], [2.14, 8.62, 9.47], [1.44, 0.53, 4.97], [1.22, 5.07, 2.92], [0.24, 2.64, 7.12], [3.3, 4.22, 0.77], [3.05, 7.42, 2.68], [9.5, 5.05, 5.57], [6.55, 5.66, 5.67], [2.5, 3.1, 9.18], [9.75, 2.56, 4.16], [1.63, 2.27, 2.4], [2.75, 0.4, 1.7], [4.78, 9.05, 7.85], [7.74, 5.33, 0.88], [6.14, 8.49, 4.99], [8.89, 9.79, 4.52], [3.04, 1.73, 6.7], [0.31, 9.95, 7.07], [0.73, 8.26, 2.89], [1.61, 6.63, 0.22], [3.15, 0.88, 9.24], [8.33, 6.82, 3.39], [7.62, 2.4, 5.62], [3.15, 8.08, 5.58]]}}, "density": {"method": "It's an input.", "g_per_cm3": 2.68}, "pressure": {"method": "The static pressure at that density, in r²SCAN+rVV10 by our DFT code.", "known_error": "It was within 1.5 GPa of VASP's in 19 films. It depends on the quench, and isn't a prediction of a deposited film's stress.", "gpa": -0.4}, "thermal_conductivity": {"method": "Calculated by the harmonic theory of Allen and Feldman, in r²SCAN+rVV10 without spin, by our plane-wave PAW DFT code. That relaxed the cell's atoms again at its volume, to 0.003 eV/Å, and found its force constants by perturbation theory, at 500 eV and the k-point (¼, ¼, ¼). They were interpolated to 4×4×4 wavevectors. The long-ranged forces of the Born charges are left out in this cell, where the filled and empty levels at that k-point, which may be a defect's, lie within 0.5 eV, and the levels there are smeared by 0.05 eV. A mode's diffusivity sums its couplings to the others by the heat flux, and we gave that sum's delta function a Gaussian's standard deviation of 2 meV, which is four spacings of the lower half of the modes. The modes have Bose–Einstein statistics, and the structure is frozen at every temperature. Anharmonicity, the long free paths of sound waves, any electrons' heat and a film's interfaces are left out.", "known_error": "It failed its check, and can read far too low. For 17 films of silicon nitride, silicon and carbon at room temperature, it gave a median 0.7 of the measured value, and 0.4 to 1.0 for eight in ten. It told them apart no better than one constant does. Hydrogenated silicon came out at a third of the measured value, and a bulk diamond-like carbon at under a tenth. Three carbon films read 0.8 to 1.5 at room temperature, and 0.4 to 0.9 at 100 K.", "cautions": ["Some of these results are doubtful; see the notes after them."], "at_300_k_w_per_m_k": 1.2, "along_x_y_and_z_at_300_k_w_per_m_k": [1.2, 1.21, 1.19], "by_temperature_w_per_m_k": {"100 K": 0.446, "150 K": 0.726, "200 K": 0.938, "250 K": 1.09, "300 K": 1.2, "400 K": 1.34, "500 K": 1.42, "600 K": 1.46}, "notes_on_the_results": {"cautions": ["In this cell, halving or doubling the Gaussian changes the value at 100 K by 19%."]}}, "run_times": ["r²SCAN+rVV10 relaxation, perturbation theory and Allen–Feldman sums in our DFT code (100 atoms): 431 s on 16 vCPUs (AMD EPYC)."]}